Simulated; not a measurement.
{"formula": "NaTa3O8", "space_group": "Ibam", "property": "self-trapping of a carrier as a small polaron", "of": {"carrier": "electron"}, "method": {"name": "r²SCAN supercell at one k-point, searched from several distortions in PBEsol, with the carrier's self-interaction avoided by taking its energy from an orbital of the distorted, neutral cell and its forces from a run with a twentieth of it", "program": "VASP 6.6.1, with our DFT code for the permittivities", "known_error": "In 34 cases in oxides and halides, of which only three were free holes, it agreed with measurement on whether a carrier traps itself."}, "notes": ["A starting distortion around a single atom was calculated for Ta, and for no other element.", "Only a few of the crystal's bonds and sites were distorted, so a trap elsewhere isn't ruled out.", "The values leave out spin–orbit coupling.", "The remaining notes are on the crystal's structure and ground state.", "A real form can lie above another if it is made at high pressure or temperature. DFT can also misrank two forms, as r²SCAN puts rutile above anatase, and hcp Co above bcc.", "In a wide-gap oxide of Ti, V, Nb, Ta, Mo or W, the gap in r²SCAN is typically 0 to 15% below the measured edge of absorption, by our tests."], "caution": "The crystal's structure or ground state is in some doubt; see the notes after the results.", "values": {"trapping_energy_eV": 0.0}, "structure": {"cell": {"a": 7.244, "b": 10.411, "c": 7.024}, "sites": [["Na", "4a", 0, 0, 0.25], ["Ta", "4b", 0.5, 0, 0.25], ["Ta", "8j", 0.2395, 0.2628, 0], ["O", "8j", 0.0112, 0.8272, 0], ["O", "8j", 0.115, 0.4298, 0], ["O", "16k", 0.1947, 0.358, 0.2968]], "relaxed_in": "r²SCAN", "starting_structure": "a measured one from the Crystallography Open Database"}, "ground_state": {"method": "r²SCAN", "program": "our DFT code", "energy_above_hull_meV_per_atom": 8, "magnetic_order": "none"}, "notes_on_the_results": {"notes": ["The supercell has 96 atoms, and its images lie 10.1 Å apart. In that cell, at one mean-value k-point, away from Γ, VASP relaxed three starting distortions with PBEsol, in which none bound the electron, and then the likeliest of them with r²SCAN. In r²SCAN, at that k-point, the undistorted cell's lowest empty orbital is 94% on Ta and 6% on O, counting only what lies within spheres about the atoms, which would miss much of it if it is s-like.", "No self-trapped electron was found. From the likeliest starting structure it spread too far to count as localised in both functionals, even when the forces that it exerts on the atoms were artificially increased. So the trapping energy is given as 0. A large polaron, wider than the cell, isn't ruled out.", "The remaining notes are on the crystal's structure and ground state.", "The crystal lies 8 meV per atom above another structure of this formula, one built by analogy with a form of LiTa₃O₈, in space group C2/c."]}, "run_times": {"this_property": ["Our DFT code, r²SCAN single point (24 atoms, 48 k-points): 17 s on 4 vCPUs (Intel Xeon Platinum 8488C).", "Our DFT code, r²SCAN DFPT Γ-point phonons, permittivity and Born charges with their ground state (24 atoms, 48 k-points, further k-points of its own for the field's response): 2.7 min on 4 vCPUs (Intel Xeon 6975P-C).", "pydefect, finite-size charge corrections, 3 runs: 3 to 4 s each on 4 vCPUs (AMD EPYC), summing to 10 s."]}}